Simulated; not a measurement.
{"formula": "HgGa2S4", "space_group": "I-4", "property": "the band gap in LAK, TASK, mTASK or HLE17, semilocal stand-ins for a hybrid", "method": {"name": "a meta-GGA made for gaps, starting from the crystal as relaxed in r²SCAN", "program": "VASP 6.6.1", "settings": {"functional": "TASK"}, "run_in": "TASK", "in_general": "Each meta-GGA is self-consistent on the ground state's structure and magnetic order, without spin–orbit coupling. In our tests against measured gaps, mean errors for s–p semiconductors and wide-gap insulators were: TASK +0.1 and −0.5 eV, mTASK +0.4 and +0.5, LAK −0.2 and −2.4, HLE17 −0.3 and −1.7, and r²SCAN −0.6 and −2.5. All were low for oxides with empty d shells, and TASK averaged −0.7 in oxides and fluorides. VASP gives the levels, and our own scripts find the band edges. Any check in GPAW calls Libxc through a wrapper of our own for LAK and HLE17, and makes some of its PAW files afresh."}, "values": {"band_gap_in_TASK_in_eV": 2.7, "excess_of_the_least_direct_gap_over_the_band_gap_in_TASK_in_eV": 0}, "structure": {"cell": {"a": 5.588, "c": 10.26}, "sites": [["Hg", "2a", 0, 0, 0], ["Ga", "2b", 0, 0, 0.5], ["Ga", "2c", 0, 0.5, 0.25], ["S", "8g", 0.2306, 0.2269, 0.6365]], "relaxed_in": "r²SCAN", "starting_structure": "a measured one from the Crystallography Open Database"}, "notes_on_the_results": {"notes": ["Band gap in TASK, by VASP, on the structure that r²SCAN gave: 2.70 eV, direct, at Γ.", "Band gap in r²SCAN itself, by our DFT code in the ground state: 2.05 eV, direct, at Γ."]}, "run_times": {"this_calculation": ["VASP, TASK ground state and band-edge search (7 atoms, 4×4×4 k-mesh): 2.1 min on 16 vCPUs (AMD EPYC)."]}}